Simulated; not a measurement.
{"formula": "La8SnBi5", "space_group": "I-4", "property": "surface energy and work function", "of": {"face": "(1 0 1)", "terminations": ["LaBi, with 2 La at 0.93 Å beneath it as cut", "Bi, with La at 0.74 Å, Bi at 0.88 Å and 2 La at 1.79 Å beneath it as cut"]}, "method": {"name": "r²SCAN+rVV10 on a slab", "program": "dft", "known_error": "In our r²SCAN tests on four faces of Fe and Ni, work functions were 0.25 to 1.0 eV too low, and Fe's mean surface energy matched measurement; other magnets' are untested."}, "notes": ["The slab was started in the crystal's magnetic order, and no other was tried at the face.", "The surface stress is rough: in our test on one face of a metal, it went from 0.8 to 1.9 N/m with the mesh and the thickness.", "The cut breaks 16.0 La–Bi (3.27 to 3.57 Å), 5.8 La–La (3.75 to 3.89 Å) and 1.5 La–Sn (3.52 Å) bonds per nm², for the two new faces together.", "The slab's two sides differ, so its energy and stress are their means, and any pair of numbers is in the order of the terminations.", "The slab is bare and stoichiometric. A learned potential (PET-OMat) chose its cut and starting positions, from which r²SCAN+rVV10 relaxed it, with its middle held. A reconstruction may have been missed, and no other thickness was tried.", "The values leave out spin–orbit coupling."], "caution": "Some of these results are doubtful; see the notes after them.", "values": {"mean_surface_energy_J_per_m2": 0.97, "work_function_eV": [3.06, 3.58], "mean_tensile_surface_stress_averaged_over_directions_N_per_m": 0.4, "outer_atoms_move_out_from_slab_middle_A": [{"La": -0.15, "Bi": -0.02}, {"Bi": -0.2}]}, "structure": {"cell": {"a": 9.84, "c": 9.865}, "sites": [["La", "8g", 0.0693, 0.178, 0.3015], ["La", "8g", 0.0704, 0.3155, 0.9465], ["Sn", "2a", 0, 0, 0], ["Bi", "2c", 0, 0.5, 0.25], ["Bi", "8g", 0.1234, 0.2509, 0.6237]], "relaxed_in": "r²SCAN+rVV10", "starting_structure": "a calculated one from the Alexandria database", "slab": {"atoms": 28, "thickness_A": 13.9, "surface_cell": {"a": 8.53, "b": 8.53, "gamma": 70.5}}}, "ground_state": {"method": "r²SCAN+rVV10", "program": "dft", "energy_above_hull_meV_per_atom": 11, "magnetic_order": "ferromagnetic"}, "notes_on_the_results": {"notes": ["The final run, on a finer mesh than the relaxation's, leaves forces of up to 0.09 eV/Å, so the moves are rough.", "Another cut of this face gives 0.97 J/m², as the mean of its two sides.", "The remaining notes are on the crystal's structure and ground state.", "DFT often gives a metal weak moments that the real one lacks, so this one's may not be real."]}, "run_times": {"this_property": ["The learned potential PET-OMat, first guess at the structure, which DFT may not use (14 atoms): 9 s on 4 vCPUs (Intel Xeon).", "The learned potential PET-OMat, screening and relaxations of candidate slabs, 4 runs (at most 96 atoms): from 50 s (1 face) to 3.3 min (12 faces) on 16 vCPUs (AMD EPYC), summing to 6.2 min.", "r²SCAN+rVV10 relaxation in a fixed cell, 4 runs (spin-polarised, cell with vacuum): from 6.2 min (42 atoms, 16 k-points, 5 steps) to 19 min (28 atoms, 25 k-points, 6 steps) on 16 vCPUs, summing to 39 min.", "r²SCAN+rVV10 relaxation in a fixed cell, 2 runs (spin-polarised, cell with vacuum): 14 min (56 atoms, 15 k-points, 5 steps) and 23 min (84 atoms, 8 k-points, 4 steps) on 32 vCPUs (Intel Xeon).", "r²SCAN+rVV10 single point, 7 runs (spin-polarised): from 3.8 min (14 atoms, 490 k-points) to 14 min (28 atoms, 49 k-points, cell with vacuum) on 16 vCPUs, summing to 55 min.", "r²SCAN+rVV10 single point, 4 runs (spin-polarised): from 8.9 min (28 atoms, 252 k-points) to 22 min (84 atoms, 18 k-points, cell with vacuum) on 32 vCPUs (Intel Xeon), summing to 65 min.", "Together these used 81 vCPU-hours.", "These runs were for 6 cuts of its faces together."]}}